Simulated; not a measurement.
{"material": "amorphous Nb₇₁La₂₉ oxide", "nominal_atomic_percent": {"La": 9.03, "Nb": 22.12, "O": 68.85}, "how_its_cells_were_made": "The learned potential PET-MAD-S 1.6 cooled 6 melts of about 100 atoms (starting temperature 3600 to 4000 K) at 79 to 89 K/ps, with its pressure corrected to DFT's, to 45% of their starting temperature, and then to 300 K in a few ps. VASP, in r²SCAN+rVV10 without spin, then relaxed each glass's atoms and volume at 0 K. Springs kept the hot anions from pairing. So fast a quench leaves more disorder than a real glass has, and the composition may really crystallise or unmix.", "cells": 6, "density": {"method": "The volume that VASP's r²SCAN+rVV10 gave after the learned potential's quench.", "known_error": "It was 4% from the measured density (root mean square) in 45 oxide glasses and dense films.", "g_per_cm3": 5.19}, "thermal_conductivity": {"method": "Calculated by the harmonic theory of Allen and Feldman, in r²SCAN+rVV10 without spin, by our plane-wave PAW DFT code. That relaxed each cell's atoms again at its volume, to 0.003 eV/Å, and found its force constants by perturbation theory, at 500 eV and Γ. They were interpolated to 4×4×4 wavevectors, with the long-ranged forces of the Born charges. A mode's diffusivity sums its couplings to the others by the heat flux, and we gave that sum's delta function a Gaussian's standard deviation of 1 to 1.1 meV, which is four spacings of the lower half of the modes. The modes have Bose–Einstein statistics, and the structure is frozen at every temperature. Anharmonicity, the long free paths of sound waves, any electrons' heat and a film's interfaces are left out.", "known_error": "It usually reads low, and it failed its check on films. For about 55 bulk oxide glasses at room temperature, it gave a median 0.8 of the measured value, and 0.65 to 1.1 for eight in ten. About a quarter of those were measured as diffusivities, which we multiplied by our own heat capacities. For 19 oxide and nitride films the median was 0.8 too, but that range was 0.5 to 1.6, and it predicted the changes between one laboratory's films no better than assuming none. In–Zn and In–Ga–Zn oxides read 0.45 to 0.75, and no oxide of Hf or Zr could be checked. Other temperatures are nearly unchecked, and the cold values can be much lower still, as Si₃N₄'s was at 100 K.", "numerical_tests": "In tests on three to fourteen oxide cells each, other k-points, a higher cutoff or HSE06 moved the value at 300 K by under 2%. Twice the atoms moved Al₂O₃'s by 2%, and SiO₂'s by −1 ± 8%. VASP's force constants, with our own sum, agreed within 3% in two cells.", "cautions": ["Some of these results are doubtful; see the notes after them."], "at_300_k_w_per_m_k": 0.745, "its_standard_error_over_the_cells": 0.02, "by_cell_at_300_k_w_per_m_k": {"1": 0.765, "2": 0.705, "3": 0.814, "4": 0.723, "5": 0.741, "6": 0.721}, "thermal_diffusivity_at_300_k_mm2_per_s": 0.335, "by_temperature_w_per_m_k": {"100 K": 0.398, "150 K": 0.532, "200 K": 0.626, "250 K": 0.695, "300 K": 0.745, "400 K": 0.809, "500 K": 0.845, "600 K": 0.868}, "notes_on_the_results": {"cautions": ["In cells 1 and 3, some interpolated modes away from Γ are imaginary, and are left out.", "In cell 3, halving or doubling the Gaussian changes the value at 100 K by 11%."]}}, "minimum_thermal_conductivity": {"method": "Cahill and Pohl's formula, for comparison, with the speeds of sound from Voigt's averages of VASP's r²SCAN+rVV10 elastic constants. For those a learned potential proposed how the ions follow a strain.", "known_error": "For about 75 oxides and nitrides, the value at 300 K was a median 1.0 times the measured one, and 0.7 to 1.6 for eight in ten. Such cells' Young's moduli average about a fifth under the measured ones, so the speeds are probably a tenth low.", "longitudinal_and_transverse_speeds_km_per_s": [4.7, 2.37], "at_300_k_w_per_m_k": 0.82, "at_high_temperature_w_per_m_k": 0.9}, "thermodynamics": {"method": "Our harmonic sums over the same r²SCAN+rVV10 modes of our DFT code, at constant volume.", "known_error": "They weren't checked against measurements. They leave out anharmonicity, expansion, the glass transition and the configurational entropy.", "heat_capacity_j_per_g_k": {"100 K": 0.189, "150 K": 0.277, "200 K": 0.343, "250 K": 0.392, "300 K": 0.429, "400 K": 0.476, "500 K": 0.503, "600 K": 0.52}, "vibrational_entropy_at_300_k_j_per_k_and_mole_of_atoms": 21.0, "zero_point_energy_mev_per_atom": 67.6}, "vibrations": {"method": "Our sums over the same harmonic r²SCAN+rVV10 modes and Allen–Feldman diffusivities of our DFT code, with the cells pooled. A participation ratio is 1 where all atoms share a mode's energy equally.", "known_error": "They weren't checked against measurements. In four cells of various glasses, VASP's wavenumbers agreed within about 5 cm⁻¹ (root mean square). So small a cell describes the lowest band poorly, and overstates a localised mode's participation ratio.", "columns": ["per cent of the modes", "their mean diffusivity in mm²/s", "per cent of the conductivity at 300 K", "their mean participation ratio at Γ", "per cent of the infrared intensity at Γ, by the Born charges of every cell"], "by_wavenumber_per_cm": {"0 to 50": [2.5, 0.796, 7.9, 0.19, 0.2], "50 to 100": [8.3, 0.506, 16.3, 0.25, 1.3], "100 to 150": [9.7, 0.401, 14.9, 0.34, 3.0], "150 to 200": [9.3, 0.323, 11.2, 0.42, 4.7], "200 to 250": [9.1, 0.298, 9.7, 0.43, 5.3], "250 to 300": [8.6, 0.305, 9.0, 0.41, 8.3], "300 to 350": [7.6, 0.289, 7.1, 0.39, 8.3], "350 to 400": [7.1, 0.261, 5.6, 0.36, 8.2], "400 to 450": [6.0, 0.224, 3.8, 0.31, 5.9], "450 to 500": [5.0, 0.206, 2.7, 0.24, 6.1], "500 to 550": [4.1, 0.189, 1.8, 0.19, 8.6], "550 to 600": [3.7, 0.259, 2.1, 0.2, 10.8], "600 to 650": [4.2, 0.293, 2.4, 0.23, 9.1], "650 to 700": [3.7, 0.303, 2.0, 0.26, 8.4], "700 to 750": [2.3, 0.349, 1.3, 0.26, 4.5], "750 to 800": [2.4, 0.301, 1.0, 0.24, 2.7], "800 to 850": [2.8, 0.221, 0.8, 0.19, 2.2], "850 to 900": [2.5, 0.15, 0.4, 0.11, 1.7], "900 to 950": [1.0, 0.112, 0.1, 0.08, 0.6]}}, "dielectric_response": {"method": "Perturbation theory in r²SCAN+rVV10 by our DFT code, on a shifted 2×2×2 mesh, with the ions' part from the harmonic modes at Γ. One soft mode can dominate that part in a cell, so these are medians over every cell.", "known_error": "These weren't themselves checked against measurements. In 356 oxide cells both constants were a median 2% above those of a method in VASP, whose static constant erred by about 25% against measured oxides. That one was 1.6 to 1.8 times too high for five of nine films with much La or Zr, and only 0.4 to 0.6 of the four highest measured constants, those of Nb₂O₅, SrTa₂O₆, LaLuO₃ and a bismuth borate.", "electronic_dielectric_constant": 4.51, "static_dielectric_constant": 23.6, "mean_born_charges_e": {"La": 4.57, "Nb": 5.77, "O": -2.45}}, "run_times": ["r²SCAN+rVV10 relaxation, perturbation theory with a field and Allen–Feldman sums in our DFT code, 6 runs (96 to 103 atoms): 577 to 701 s each on 16 vCPUs (AMD EPYC)."]}